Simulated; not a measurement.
{"formula": "Ba8Sn4S15", "space_group": "Pca2_1", "property": "relaxed structure and ground state", "method": {"name": "LDA", "program": "dft", "in_general": "The crystal is relaxed with density functional theory in a plane-wave PAW code, using LDA, the local density approximation, with spin. DFT starts from a learned potential's guess (PET-MAD or PET-OMat) where that lies near the starting structure, and from the starting structure too where the guess goes far. A few collinear magnetic orders are tried wherever a moment survives, and the relaxation keeps the starting symmetry unless such an order lowers it. All this is at 0 K, for perfectly ordered crystals, without zero-point energy, spin–orbit coupling, a Hubbard U or long-range dispersion forces.", "caveats": ["Its PAW files were made for PBE, and in tests two programs' LDA formation energies typically differed by 0.01 eV per atom, and by 0.02 in oxides."]}, "structure": {"cell": {"a": 28.089, "b": 8.3, "c": 24.979}, "sites": [["Ba", "4a", 0.0108, 0.1566, 0], ["Ba", "4a", 0.0202, 0.551, 0.1409], ["Ba", "4a", 0.0221, 0.0606, 0.3108], ["Ba", "4a", 0.0236, 0.3552, 0.4612], ["Ba", "4a", 0.1062, 0.744, 0.3733], ["Ba", "4a", 0.1182, 0.8033, 0.7188], ["Ba", "4a", 0.1233, 0.4163, 0.9067], ["Ba", "4a", 0.1282, 0.2995, 0.7201], ["Ba", "4a", 0.1323, 0.9039, 0.1928], ["Ba", "4a", 0.1317, 0.9449, 0.5379], ["Ba", "4a", 0.1393, 0.3933, 0.2527], ["Ba", "4a", 0.1389, 0.7527, 0.0356], ["Ba", "4a", 0.2226, 0.5635, 0.4527], ["Ba", "4a", 0.2246, 0.0795, 0.9881], ["Ba", "4a", 0.2425, 0.4422, 0.1211], ["Ba", "4a", 0.2486, 0.9504, 0.3207], ["Sn", "4a", 0.0032, 0.0558, 0.152], ["Sn", "4a", 0.006, 0.5567, 0.3047], ["Sn", "4a", 0.1187, 0.3182, 0.071], ["Sn", "4a", 0.1204, 0.9087, 0.8881], ["Sn", "4a", 0.1252, 0.428, 0.5609], ["Sn", "4a", 0.1445, 0.172, 0.4009], ["Sn", "4a", 0.2357, 0.4364, 0.8077], ["Sn", "4a", 0.2426, 0.919, 0.636], ["S", "4a", 0.0179, 0.2682, 0.8759], ["S", "4a", 0.0421, 0.0717, 0.7199], ["S", "4a", 0.0456, 0.7623, 0.6033], ["S", "4a", 0.0448, 0.5409, 0.7374], ["S", "4a", 0.0499, 0.893, 0.093], ["S", "4a", 0.0548, 0.7328, 0.8757], ["S", "4a", 0.059, 0.4922, 0.0159], ["S", "4a", 0.0621, 0.2082, 0.1989], ["S", "4a", 0.0649, 0.3889, 0.3472], ["S", "4a", 0.0607, 0.2521, 0.5765], ["S", "4a", 0.0655, 0.0287, 0.4354], ["S", "4a", 0.0649, 0.7078, 0.2552], ["S", "4a", 0.1049, 0.6068, 0.4878], ["S", "4a", 0.1126, 0.0762, 0.9668], ["S", "4a", 0.1351, 0.5486, 0.1389], ["S", "4a", 0.1383, 0.0467, 0.3067], ["S", "4a", 0.1427, 0.0547, 0.8106], ["S", "4a", 0.155, 0.5613, 0.6378], ["S", "4a", 0.1607, 0.5612, 0.799], ["S", "4a", 0.1684, 0.0497, 0.6465], ["S", "4a", 0.1851, 0.423, 0.0122], ["S", "4a", 0.1887, 0.7647, 0.9209], ["S", "4a", 0.19, 0.9241, 0.4303], ["S", "4a", 0.1913, 0.2798, 0.5256], ["S", "4a", 0.1913, 0.0901, 0.1104], ["S", "4a", 0.1988, 0.6103, 0.329], ["S", "4a", 0.2331, 0.2769, 0.8875], ["S", "4a", 0.2368, 0.7557, 0.2101], ["S", "4a", 0.2421, 0.7693, 0.5533], ["S", "4a", 0.2469, 0.2627, 0.2349]], "relaxed_in": "LDA", "starting_structure": "a measured one from the Crystallography Open Database", "before_relaxation": {"space_group": "Pca2_1", "cell": {"a": 28.715, "b": 8.508, "c": 25.367}, "sites": [["Ba", "4a", 0.0126, 0.155, 0], ["Ba", "4a", 0.0182, 0.5545, 0.1428], ["Ba", "4a", 0.0201, 0.0617, 0.3128], ["Ba", "4a", 0.0239, 0.3533, 0.4631], ["Ba", "4a", 0.1069, 0.7438, 0.3759], ["Ba", "4a", 0.1172, 0.7947, 0.7213], ["Ba", "4a", 0.1237, 0.4208, 0.9069], ["Ba", "4a", 0.1281, 0.292, 0.7212], ["Ba", "4a", 0.1313, 0.9082, 0.1941], ["Ba", "4a", 0.1314, 0.9448, 0.5412], ["Ba", "4a", 0.1374, 0.394, 0.2546], ["Ba", "4a", 0.1377, 0.7536, 0.0368], ["Ba", "4a", 0.2237, 0.5648, 0.4554], ["Ba", "4a", 0.225, 0.084, 0.9904], ["Ba", "4a", 0.242, 0.4481, 0.1246], ["Ba", "4a", 0.248, 0.9487, 0.3218], ["Sn", "4a", 0.0038, 0.0591, 0.1528], ["Sn", "4a", 0.0069, 0.5638, 0.306], ["Sn", "4a", 0.1179, 0.3267, 0.0725], ["Sn", "4a", 0.122, 0.9118, 0.8902], ["Sn", "4a", 0.1266, 0.4293, 0.5622], ["Sn", "4a", 0.1437, 0.1656, 0.403], ["Sn", "4a", 0.2374, 0.4333, 0.8101], ["Sn", "4a", 0.2435, 0.9207, 0.6379], ["S", "4a", 0.019, 0.2703, 0.8754], ["S", "4a", 0.0418, 0.0651, 0.7185], ["S", "4a", 0.0433, 0.7652, 0.6038], ["S", "4a", 0.0449, 0.5318, 0.7425], ["S", "4a", 0.049, 0.8962, 0.0959], ["S", "4a", 0.0572, 0.7427, 0.8804], ["S", "4a", 0.0585, 0.493, 0.0175], ["S", "4a", 0.0601, 0.207, 0.201], ["S", "4a", 0.0618, 0.3917, 0.348], ["S", "4a", 0.0639, 0.257, 0.5784], ["S", "4a", 0.0655, 0.0273, 0.4373], ["S", "4a", 0.0646, 0.71, 0.2578], ["S", "4a", 0.1063, 0.6027, 0.4906], ["S", "4a", 0.114, 0.0793, 0.9661], ["S", "4a", 0.1334, 0.5503, 0.1401], ["S", "4a", 0.1372, 0.0476, 0.3097], ["S", "4a", 0.143, 0.0451, 0.8121], ["S", "4a", 0.154, 0.5554, 0.6393], ["S", "4a", 0.1642, 0.5537, 0.7987], ["S", "4a", 0.1698, 0.037, 0.6505], ["S", "4a", 0.1839, 0.4257, 0.015], ["S", "4a", 0.1883, 0.7699, 0.9224], ["S", "4a", 0.1893, 0.9266, 0.4327], ["S", "4a", 0.1919, 0.2851, 0.5299], ["S", "4a", 0.1932, 0.0919, 0.1142], ["S", "4a", 0.199, 0.6047, 0.3312], ["S", "4a", 0.2326, 0.2789, 0.8884], ["S", "4a", 0.235, 0.7611, 0.2101], ["S", "4a", 0.2425, 0.7746, 0.5566], ["S", "4a", 0.2443, 0.267, 0.2382]]}}, "values": {"volume_Å3_per_atom": 26.96, "density_g_per_cm3": 4.69, "formation_energy_eV_per_atom": -1.547, "band_gap_eV": 1.83, "least_direct_gap_eV": 1.85, "magnetic_order": "none"}, "measured": ["The calculation began from the structure of COD 4001863 (Luo et al., Chemistry of Materials, 2014, doi:10.1021/cm403369m)."], "notes_on_the_results": {"notes": ["Relaxed Ba₈Sn₄S₁₅: space group Pca2_1, 216 atoms in the primitive cell, 26.96 Å³ per atom, 4.69 g/cm³", "Neighbours: Ba1 has 7 S (6 at 3.05 to 3.38 and 1 at 3.81 Å) and 1 Sn at 3.76 Å [1 more S at 4.38 Å]. Ba2 and Ba3 have 8 S at 3.10 to 3.46 Å [more S from 4.09 Å]. Ba4 has 7 S (6 at 2.98 to 3.18 and 1 at 3.96 Å) and 1 Sn at 3.84 Å [1 more S at 4.40 Å]. Ba5 and Ba13 have 8 S at 3.04 to 3.49 Å. Ba6, Ba9 and Ba11 have 7 S at 2.94 to 3.55 Å [more S from 4.10 Å]. Ba7 has 9 S (8 at 3.13 to 3.44 and 1 at 3.88 Å). Ba8 has 7 S (6 at 2.99 to 3.11 and 1 at 3.54 Å) [1 more S at 4.08 Å]. Ba10, Ba12, Ba15 and Ba16 have 8 S at 3.03 to 3.67 Å [more S from 4.10 Å]. Ba14 has 8 S at 3.01 to 3.26 Å. Sn1, Sn2, Sn4, Sn5, Sn7 and Sn8 have 4 S at 2.35 to 2.42 Å [SnS₄, with angles of 93 to 125°]. Sn3 has 5 S (3 at 2.53 to 2.61 and 2 at 2.95 to 3.29 Å) [1 more S at 3.68 Å]. Sn6 has 4 S (3 at 2.53 to 2.66 and 1 at 3.17 Å) [SnS₄, all to one side, with angles of 78 to 160°; 2 more S at 3.50 to 3.56 Å]. S1 has 1 Sn at 2.39 Å and 5 Ba (4 at 3.24 to 3.49 and 1 at 3.96 Å). S2, S4, S6, S10, S18, S19, S20 and S28 have 1 Sn at 2.35 to 2.37 Å and 3 Ba at 2.99 to 3.42 Å. S3, S5, S8, S24, S26, S27 and S30 have 1 Sn at 2.37 to 2.40 Å and 4 Ba at 2.98 to 3.55 Å. S7, S11, S12, S15, S16, S21, S22, S23 and S29 have 1 Sn at 2.40 to 2.66 Å and 5 Ba at 2.94 to 3.46 Å. S9 and S14 have 2 Sn (1 at 2.41 to 2.42 and 1 at 3.17 to 3.29 Å) and 4 Ba at 3.05 to 3.27 Å. S13 has 1 Sn at 2.42 Å and 5 Ba at 3.08 to 3.81 Å. S17 has 1 Sn at 2.37 Å and 4 Ba (1 at 3.07, 2 at 3.18 and 1 at 3.88 Å). S25 has 2 Sn at 2.42 and 2.95 Å and 4 Ba (3 at 3.06 to 3.27 and 1 at 3.67 Å). The shortest Ba–Sn distance is 3.64 Å and Ba–Ba 3.81 Å.", "Formation energy: −1.547 eV per atom, from bcc Ba (space group Im-3m), white Sn (space group I4_1/amd; LDA puts this form 18 meV per atom lower than grey Sn) and orthorhombic S₈ (space group Fddd).", "Magnetism: no moments survive from a start with parallel spins.", "Band gap (LDA): 1.83 eV, indirect, from a point near k = (0, 0.33, 0) to Γ. At their nearest, the two edges' k-points lie 0.25 Å⁻¹ apart. The least direct gap is 1.85 eV, at Γ. Here k is in the reciprocal axes of the conventional cell."]}, "run_times": {"this_calculation": ["The learned potential PET-MAD, first guess at the structure, which DFT may not use (216 atoms): 28 s on 4 vCPUs (Intel Xeon).", "LDA single point, 2 runs (216 atoms): 5.5 min (3 k-points, spin-polarised) and 6.3 min (8 k-points) on 16 vCPUs (Intel Xeon).", "LDA relaxation (216 atoms, 3 k-points, 7 steps): 4.6 min on 16 vCPUs (Intel Xeon).", "LDA single point with band energies, 3 runs (216 atoms, 3 k-points): from 7.2 min (bands at 7 k-points) to 16 min (bands at 16 k-points) on 16 vCPUs (Intel Xeon), summing to 38 min.", "Together these used 14 vCPU-hours."]}}